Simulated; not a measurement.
{"formula": "Th(C2O4)2·2H2O", "space_group": "C2/c", "property": "refractive index and optical absorption", "method": {"name": "r²SCAN+rVV10 by independent particles, moved to HSE06's gap, without excitons, local fields, phonons or spin–orbit coupling", "program": "dft", "known_error": "In our tests on 54 crystals with direct gaps over 1.2 eV, it missed the refractive index measured below the gap by 3% on average, while Abbe numbers were about a quarter too high, and absorption near the edge was often only half the measured."}, "notes": ["Local fields would lower the index and the absorption most for light polarised perpendicular to its layers. In our tests on four layered semiconductors, that index less the one within the layers was 0.2 to 0.6 too high, so a large birefringence may be half the real one, and a small one many times too small or of the wrong sign.", "The remaining notes are on the crystal's structure and ground state.", "The gap in r²SCAN+rVV10 is typically 20 to 30% too narrow, by our tests."], "structure": {"cell": {"a": 9.95, "b": 8.611, "c": 9.644, "beta": 90.98}, "sites": [["Th", "4e", 0, 0.2455, 0.25], ["H", "8f", 0.196, 0.2522, 0.6452], ["H", "8f", 0.2083, 0.1284, 0.768], ["C", "8f", 0.0509, 0.4536, 0.5436], ["C", "8f", 0.0685, 0.0317, 0.9769], ["O", "8f", 0.0839, 0.3223, 0.4988], ["O", "8f", 0.0933, 0.484, 0.1526], ["O", "8f", 0.1074, 0.0145, 0.3598], ["O", "8f", 0.1289, 0.1217, 0.0571], ["O", "8f", 0.2476, 0.2848, 0.278]], "relaxed_in": "r²SCAN+rVV10", "starting_structure": "a measured one from the Crystallography Open Database"}, "values": {"refractive_index_at_long_wavelengths": 1.66, "electronic_permittivity": 2.76, "refractive_index_at_589_nm": 1.68, "refractive_index_at_589_nm_by_polarisation": {"at 7° from a": 1.58, "along b": 1.7, "nearly perpendicular to the ab plane": 1.76}, "birefringence_at_long_wavelengths": 0.166, "birefringence_at_589_nm": 0.178, "abbe_number": 47, "onset_of_direct_absorption_at_1_per_μm_eV": 5.31, "onset_above_band_gap_eV": 0.13, "onset_of_direct_absorption_at_10_per_μm_eV": 6.09, "direct_absorption_at_589_nm_per_μm": 0, "efficiency_of_an_ideal_solar_cell_0.5_μm_thick_by_direct_absorption_percent": 0.0}, "ground_state": {"method": "r²SCAN+rVV10", "program": "dft", "energy_above_hull_meV_per_atom": 68, "magnetic_order": "none"}, "notes_on_the_results": {"notes": ["Every transition is moved up by 1.35 eV, which makes the least direct gap 5.21 eV, as in HSE06. The band gap in HSE06 is 5.18 eV, and without phonons nothing is absorbed between the two.", "The transition across r²SCAN+rVV10's least direct gap, at Γ, is weak: its Kane energy 2|p|²/m is 0.03 eV, as a mean over polarisations. The first transition at that point whose mean Kane energy is 1 eV or more lies 1.25 eV higher.", "Some polarisation reaches 1 per μm at 5.22 eV, and at 5.52 eV all of them do, a spread of 0.30 eV. The first polarisation lies along b and the last at 12° from a, 90° apart. In between, the strongest absorption falls back to 1.3 per μm, at 5.29 eV.", "Up to 12 eV, the mean ε₂, smoothed by 0.1 eV, has 5 peaks, of which the lowest in energy and the most prominent are 2.1 at 6.5 eV, 2.2 at 7.1 eV, 2.4 at 9.5 eV and 3.1 at 10.6 eV.", "The onsets share the error of HSE06's gap. In our tests on crystals other than halides to which it gave 4 to 6 eV, HSE06 missed 14 measured band gaps by 0.4 eV on average, nearly always too narrow, and 28 edges of absorption by as much, either way."]}, "run_times": {"this_property": ["HSE06 single point with band energies (38 atoms, 16 k-points, bands at 5 k-points): 42 s on 16 vCPUs (AMD EPYC).", "r²SCAN+rVV10 single point with independent-particle optics, 2 runs (38 atoms, 48 k-points): 19 s (1 k-point for the optics, 84 empty bands) and 2.9 min (121 empty bands, k·p interpolation between the k-points) on 16 vCPUs (AMD EPYC).", "Together these used 63 vCPU-minutes."]}}